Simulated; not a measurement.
{"formula": "Pa2Fe2Ge2C", "space_group": "C2/m", "property": "band gap", "method": {"name": "HSE06, without phonons or spin–orbit coupling", "program": "dft", "known_error": "In our tests HSE06 gave no result for about one crystal in 500."}, "notes": ["The remaining notes are on the crystal's structure and ground state.", "Few compounds of Pa have been made, so a missing competing phase is likelier than usual.", "DFT can miss strong correlation in the 5f bands of protactinium, so the real states at the Fermi level may be quite different.", "r²SCAN can give a metal moments that are too large, or that the real one lacks, and can choose the wrong order."], "structure": {"cell": {"a": 10.883, "b": 3.935, "c": 6.943, "beta": 129.65}, "sites": [["Pa", "4i", 0.4539, 0, 0.188], ["Fe", "4i", 0.1909, 0, 0.3098], ["Ge", "4i", 0.167, 0, 0.6366], ["C", "2a", 0, 0, 0]], "relaxed_in": "r²SCAN", "starting_structure": "a calculated one from the Alexandria database"}, "values": {"band_gap_eV": null}, "ground_state": {"method": "r²SCAN", "program": "dft", "energy_above_hull_meV_per_atom": 0, "band_gap_eV": 0.0, "band_gap_with_spin_orbit_eV": 0.0, "magnetic_order": "antiferromagnetic"}, "notes_on_the_results": {"notes": ["HSE06 gave no result. The run of HSE06 didn't finish."]}, "run_times": {"this_property": ["HSE06 single point with band energies, unfinished (14 atoms, 96 k-points, bands at 11 k-points, spin-polarised): 5.0 h on 16 vCPUs (Intel Xeon).", "HSE06 single point, unfinished (14 atoms, 96 k-points, spin-polarised): 5.0 h on 16 vCPUs (Intel Xeon).", "Together these used 160 vCPU-hours."]}}